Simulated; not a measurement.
{"formula": "Ni3As", "space_group": "I-4", "property": "relaxed structure and formation energy", "method": {"name": "r²SCAN", "program": "dft", "known_error": "On compounds other than oxides and halides in our tests, it missed measured formation enthalpies by 0.06 eV per atom and volumes by 1.6% on average. Its competing phases and elements may have used any of our builds. Put on one zero, their energies agreed within 0.13 meV per atom in nine of ten, but about one magnetic run in fifty ended in another state."}, "notes": ["A learned potential took the relaxation's first steps, and DFT finished it. No distortion of lower symmetry was looked for, except any that an order of spins or orbitals brings, so the crystal may be unstable against one.", "The hull is built from a list of measured and predicted phases of these elements, in the same method. Most of those were relaxed by a learned potential and then loosely by DFT, which in a few left the potential's cell as it was.", "In our tests the cohesive energies of 22 transition metals missed by 0.4 eV per atom on average, and a compound carries its elements' errors in proportion.", "The states at the Fermi level are averaged over about 0.1 eV.", "A label such as Ni1 counts that element's sites, in the structure's order.", "The formation energy is relative to ferromagnetic fcc Ni and black As (not its usual form)."], "structure": {"cell": {"a": 9.097, "c": 4.524}, "sites": [["Ni", "8g", 0.0347, 0.1365, 0.2232], ["Ni", "8g", 0.0734, 0.61, 0.0245], ["Ni", "8g", 0.1655, 0.7175, 0.4827], ["As", "8g", 0.0494, 0.2153, 0.7286]], "relaxed_in": "r²SCAN", "before_relaxation": {"source": "a guess, made by putting other elements into another crystal's structure, and relaxing or resizing it with learned potentials", "space_group": "I-4", "cell": {"a": 9.148, "c": 4.477}, "sites": [["Ni", "8g", 0.0351, 0.1361, 0.2246], ["Ni", "8g", 0.0723, 0.6094, 0.0211], ["Ni", "8g", 0.1647, 0.7177, 0.4845], ["As", "8g", 0.0503, 0.2151, 0.7284]]}}, "values": {"formation_energy_eV_per_atom": -0.159, "energy_above_hull_meV_per_atom": 31, "cohesive_energy_eV_per_atom": 4.37, "band_gap_eV": 0.0, "states_at_fermi_level_per_eV_per_atom": 0.51, "unenhanced_sommerfeld_coefficient_mJ_per_K2_per_mol_of_atoms": 1.2, "density_g_per_cm3": 8.91, "volume_Å3_per_atom": 11.7, "magnetic_order": "none", "dimensions_of_bonding": 3, "is_polar": false, "nearest_neighbours_Å": {"Ni–As": 2.28}, "neighbours": {"Ni1": "4 As at 2.35 to 2.42 Å and 7 Ni at 2.54 to 2.71 Å", "Ni2": "2 As at 2.30 and 2.36 Å and 9 Ni at 2.41 to 2.85 Å", "Ni3": "3 As (1 at 2.28, 1 at 2.33 and 1 at 2.37 Å) and 10 Ni at 2.44 to 2.85 Å", "As": "9 Ni at 2.28 to 2.42 Å"}, "lowest_mixture_of_other_formulas": [{"formula": "Ni12As5", "space_group": "I4/m", "share_of_atoms": 0.85, "formation_energy_eV_per_atom": -0.224, "structure_is_by_analogy": true}, {"formula": "Ni", "share_of_atoms": 0.15}], "energy_above_that_mixture_meV_per_atom": 31}, "notes_on_the_results": {"notes": ["Through its 4 As, Ni1 shares edges with 7 Ni, and corners with 18 Ni (Ni–As–Ni 69 to 144°). Through its 2 As, Ni2 shares an edge with 1 Ni, and corners with 14 Ni (Ni–As–Ni 69 to 143°). Through its 3 As, Ni3 shares edges with 3 Ni, and corners with 18 Ni (Ni–As–Ni 69 to 141°).", "Another structure of this formula, one built by analogy with a form of Mn₃As, in space group Cmcm, lies 8 meV per atom above the crystal.", "The relaxed crystal is itself among the listed phases, one built by analogy with a form of Ni₃P.", "No lower state came from starting with parallel or opposed spins."]}, "run_times": {"relaxation_and_ground_state": ["The learned potential PET-OMat, first guess at the structure, which DFT may not use (16 atoms): 16 s on 4 vCPUs (Intel Xeon).", "r²SCAN single point, 6 runs (16 atoms): from 20 s (192 k-points, light settings) to 47 s (160 k-points, spin-polarised, light settings) on 4 vCPUs (Intel Xeon), summing to 3.4 min.", "r²SCAN single point, 6 runs: from 31 s (16 atoms, 160 k-points, spin-polarised, light settings) to 2.5 min (32 atoms, 96 k-points, spin-polarised, light settings) on 16 vCPUs (Intel Xeon), summing to 8.0 min.", "r²SCAN relaxation (16 atoms, 192 k-points, 5 steps): 23 s on 16 vCPUs (Intel Xeon).", "r²SCAN single point with band energies (16 atoms, 320 k-points, bands at 193 k-points): 44 s on 16 vCPUs (Intel Xeon).", "Together these used 2.7 vCPU-hours."]}}